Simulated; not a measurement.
{"what": "Modifying a surface, as before an etch: added F, on bare β-Mo₂N(001)", "coverage": "32 F atoms in the cell, which is 22.2 per nm², or 4 for each (1×1) cell of the unreconstructed face", "series": "The coverage changes, through 1, 4, 8, 12, 16, 24 and 32 in the cell.", "method": "Plane-wave PAW DFT in our DFT code, with a smooth cutoff centred on 570 eV, a Γ-centred 3×3 mesh, a dipole correction, and Gaussian smearing of 0.2 eV, extrapolated to zero. Slabs and gases were relaxed in r²SCAN+rVV10. RPBE and rev-vdW-DF2 are single points on the r²SCAN+rVV10 structures and lattice, and of those only rev-vdW-DF2 has dispersion. The cell keeps the untreated lattice, so a modified layer can be strained. Energies have no zero-point, thermal or spin–orbit terms, and none is a barrier. Each slab's energy had a search for lower electronic states, spin-polarised ones included. Each gas is the lowest of a few shapes, in each functional's own lowest spin, which needn't be the measured ground state.", "starting_surface": "Mo₆₄N₃₂, over 144.3 Å². The slab was cut from the bulk crystal, with 4 atomic layers. The lowest 2 are held at the bulk's places. The best arrangements from annealing with the learned potential PET-MAD-S were at most 0.01 eV lower in DFT. In r²SCAN+rVV10 this slab is slightly lower with weak magnetic moments, which may be an artefact of the functional.", "search": "Basin hopping with short anneals, on the learned potentials PET-MAD-XS and PET-MAD-S (1.6), which have no spin, tried 26,771 structures, with the added atoms on the surface, in its bonds and beneath it. From the lowest, 400 more were tried on another learned potential. The surface's own atoms could move, but none was added or lost. A structure didn't count if a molecule had come off, if two like added atoms had bonded, if one lay among the held atoms, or if it stood over 6 Å above the starting top. DFT calculated 14 of them and relaxed 7, with PET-MAD-S choosing the optimiser's steps. 6 others went uncalculated, for want of time. The lowest in this cell needn't be the real surface's form, nor one that it can reach.", "known_errors": "This surface's values haven't been checked against measurements. On elemental metals, r²SCAN+rVV10 overbound 14 measured adatoms by a mean 12% of their bonds (0.41 eV), and RPBE erred by 5%. Against nine measured enthalpies of reactions among main-group gases, the bare electronic energies were off by a mean 2% (0.16 eV) in r²SCAN+rVV10, 8% in RPBE, 5% in rev-vdW-DF2 and 2% in HSE06. Against four of tungsten's fluorides, which also lack spin–orbit coupling, r²SCAN+rVV10 overbound by a mean 7% (0.9 eV). Removal energies haven't been checked against measurements, and aren't etch rates. They can jump by several eV between coverages, with how well the hole heals. Of about 1,600 whose remaining atoms another calculation also reached, a fifth were over 10% lower with the rest in its lowest known form. RPBE's removal energies can be far below the others'. In one test each on Si, TiN and HfO₂, relaxing the slabs in RPBE at its own volume raised them by 1, 5 and 19% (up to 0.65 eV), which closed under a fifth of that difference. A second search, twice as hard and from another seed, ended over 0.05 eV a cell above or below the first in 3 of 78 plain overlayers, and in 33 of 76 rebuilt layers. Those 33 differed by a median 3% of the mean reaction energy (0.04 eV), and four by over 10%. On the same structures and one k-point, VASP differed from our DFT code by a mean 0.7% in both 173 reaction energies (0.01 eV) and 100 removal energies (0.03 eV). Lower structures can still have been missed. A rebuilt layer's shift of levels depends on the structure that its search ended in, which all the methods share. In 76 such layers a second search moved it by a mean 22% (0.24 eV) in r²SCAN+rVV10, and by up to 2 eV, with a change of sign. It moved 78 plain overlayers' shifts by a mean 4%, and seven of those by 0.05 to 0.5 eV.", "doubts": ["Some of these results are doubtful; see the notes after them."], "lowest_structure_in_r²SCAN+rVV10": "Back bonds broken in the cell: 30. Added atoms that lie beneath a neighbour: 9. Atoms other than H, N, O, S and halogens that lie over 1.2 Å from the starting places that they best match: 8 Mo (up to 5.3 Å; 8 lifted by over 1.5 Å, and at most 4.0). With so many moved, another matching of the atoms could give far fewer broken and new bonds. New bonds among the surface's own atoms: 11 Mo–N and 4 Mo–Mo.", "reaction_energies_eV (negative is downhill)": [{"reaction": "1/2 F₂(g) → F(surface)", "mean_from_the_starting_surface": {"r²SCAN+rVV10": -3.68, "RPBE": -3.17, "rev-vdW-DF2": -3.41}, "methods_on_its_sign": "they agree", "mean_from_24_to_32_in_the_cell": {"r²SCAN+rVV10": -3.25, "RPBE": -3.05, "rev-vdW-DF2": -3.05}}, {"reaction": "F(g) → F(surface)", "mean_from_the_starting_surface": {"r²SCAN+rVV10": -4.54, "RPBE": -4.14, "rev-vdW-DF2": -4.59}, "methods_on_its_sign": "they agree"}, {"reaction": "HF(g) → F(surface) + 1/2 H₂(g)", "mean_from_the_starting_surface": {"r²SCAN+rVV10": -0.87, "RPBE": -0.47, "rev-vdW-DF2": -0.7}, "methods_on_its_sign": "they agree"}], "taking_off_an_atom": {"about": "The energy to take one atom of the surface into the gas, alone or with ligands from within 5 Å. PET-MAD-S ranked up to 12 unlike atoms that have enough within that reach, mostly with only their own and the nearest others, and DFT relaxed what the easiest of those left behind. That had no further search, so each value is an upper bound on its reaction's energy in this cell. A lone atom was taken from a modified site. Bonds and moves are net changes, since a like atom can drop into the hole. Only these products were tried.", "from_this_surface": [{"leaves_as": "MoF₂(g)", "its_unpaired_electrons_in_r²SCAN+rVV10": 4, "energy_eV": {"r²SCAN+rVV10": 4.01, "RPBE": 3.51, "rev-vdW-DF2": 4.67}, "methods_on_the_sign": "they agree", "bonds_cut": {"Mo–F": 2, "Mo–Mo": 1}, "net_bonds_gained_by_the_rest": {"Mo–F": 1}, "its_ligands": "It had 2 of its 2 ligands already.", "atoms_tried": 8, "largest_move_of_the_rest_Å": 4.69, "doubts": ["Some of these results are doubtful; see the notes after them."], "notes_on_the_results": {"doubts": ["It's magnetic in r²SCAN+rVV10 (11.0 μB over all atoms) but hardly or not at all in RPBE, so that may be r²SCAN's known excess of magnetism.", "In RPBE the program warned of: unconfirmed state.", "In rev-vdW-DF2 the program warned of: unconfirmed state."]}}, {"leaves_as": "MoF₆(g)", "its_unpaired_electrons_in_r²SCAN+rVV10": 0, "energy_eV": {"r²SCAN+rVV10": 3.64, "RPBE": 1.65, "rev-vdW-DF2": 2.95}, "methods_on_the_sign": "they agree", "bonds_cut": {"Mo–F": 4, "Mo–Mo": 1}, "its_ligands": "It had 4 of its 6 ligands, and took 2 from other atoms.", "atoms_tried": 8, "largest_move_of_the_rest_Å": 2.39, "doubts": ["Some of these results are doubtful; see the notes after them."], "notes_on_the_results": {"doubts": ["It's magnetic in r²SCAN+rVV10 (10.8 μB over all atoms) but hardly or not at all in RPBE, so that may be r²SCAN's known excess of magnetism.", "In RPBE the program warned of: unconfirmed state.", "In rev-vdW-DF2 the program warned of: unconfirmed state."]}}, {"leaves_as": "NF₃(g)", "its_unpaired_electrons_in_r²SCAN+rVV10": 0, "energy_eV": {"r²SCAN+rVV10": 12.65, "RPBE": 10.44, "rev-vdW-DF2": 11.65}, "methods_on_the_sign": "they agree", "bonds_cut": {"Mo–N": 5, "Mo–F": 5}, "net_bonds_gained_by_the_rest": {"Mo–F": 1, "Mo–Mo": 3}, "its_ligands": "It had none of its 3 ligands, and took 3 from other atoms.", "atoms_tried": 8, "largest_move_of_the_rest_Å": 1.47, "doubts": ["Some of these results are doubtful; see the notes after them."], "notes_on_the_results": {"doubts": ["It's magnetic in r²SCAN+rVV10 (11.0 μB over all atoms) but hardly or not at all in RPBE, so that may be r²SCAN's known excess of magnetism.", "In r²SCAN+rVV10 the program warned of: unconfirmed state.", "In RPBE the program warned of: unconfirmed state.", "In rev-vdW-DF2 the program warned of: unconfirmed state."]}}], "from_the_starting_surface": [{"leaves_as": "Mo(g)", "its_unpaired_electrons_in_r²SCAN+rVV10": 6, "energy_eV": {"r²SCAN+rVV10": 6.78, "RPBE": 6.46, "rev-vdW-DF2": 7.76}, "methods_on_the_sign": "they agree", "bonds_cut": {"Mo–N": 3}, "atoms_tried": 3, "largest_move_of_the_rest_Å": 0.22, "doubts": ["Some of these results are doubtful; see the notes after them."], "notes_on_the_results": {"doubts": ["It's magnetic in r²SCAN+rVV10 (8.7 μB over all atoms) but hardly or not at all in RPBE, so that may be r²SCAN's known excess of magnetism.", "In r²SCAN+rVV10 the program warned of: unconfirmed state.", "In RPBE the program warned of: unconfirmed state.", "In rev-vdW-DF2 the program warned of: unconfirmed state."]}}]}, "the_modified_layer": {"about": "All in r²SCAN+rVV10, as means over each group. For the surface's own atoms, two numbers are the values before and after the modification. Bonds are judged by distance. A back bond joins two of the starting surface's atoms, other than H and terminal groups, and counts as broken once it's 25% longer or another atom has gone into it. ICOHP (more negative for a stronger covalent bond, and not a bond energy) and the bond order ICOBI come from our DFT code's own, still provisional projection, and compare only between bonds of the same elements. Bader's charges are left out where their basins are in doubt. Löwdin's depend on the projection, and show only trends.", "added_atoms": [{"atoms": "13 F, bonded to 2 Mo", "height_over_those_Å": 0.69, "Bader_charge_e": -0.69, "Löwdin_charge_e": -0.47, "F–Mo": {"length_Å": 2.082, "range_Å": [1.98, 2.26], "ICOHP_eV": -3.09, "ICOBI": 0.34}}, {"atoms": "10 F, bonded to 1 Mo", "height_over_those_Å": 1.25, "Bader_charge_e": -0.61, "Löwdin_charge_e": -0.42, "F–Mo": {"length_Å": 1.862, "range_Å": [1.84, 1.91], "ICOHP_eV": -5.77, "ICOBI": 0.75}}, {"atoms": "5 F, bonded to 2 Mo, with at least one of those over 0.6 Å above it", "height_over_those_Å": 0.28, "Bader_charge_e": -0.71, "Löwdin_charge_e": -0.49, "F–Mo": {"length_Å": 2.071, "range_Å": [2.0, 2.14], "ICOHP_eV": -3.05, "ICOBI": 0.33}}, {"atoms": "2 F, bonded to 3 Mo, with at least one of those over 0.6 Å above it", "height_over_those_Å": 0.02, "Bader_charge_e": -0.75, "Löwdin_charge_e": -0.5, "F–Mo": {"length_Å": 2.217, "range_Å": [2.1, 2.42], "ICOHP_eV": -2.12, "ICOBI": 0.22}}, {"atoms": "2 F, bonded to 1 Mo, with at least one of those over 0.6 Å above it", "height_over_those_Å": -0.98, "Bader_charge_e": -0.6, "Löwdin_charge_e": -0.41, "F–Mo": {"length_Å": 1.851, "ICOHP_eV": -5.98, "ICOBI": 0.78}}], "lowest_and_highest_added_atom_over_the_starting_top_Å": [-0.5, 5.49], "mean_distance_to_the_nearest_like_added_atom_Å": {"F": 2.66}, "the_surface's_atoms": [{"atoms": "9 Mo, bonded to 1 F of the added atoms", "rise_Å": -0.23, "Bader_charge_e": [0.75, 1.12], "change_of_Löwdin_charge_e": 0.28, "size_of_the_Hirshfeld_moment_μB": [0.01, 0.06], "back_bonds_an_atom": {"before": 4.8, "kept": 3.9, "broken": 0.9, "new": {"N": 0.1}}, "kept_back_bonds": {"to": "Mo, N", "length_Å": [2.38, 2.309], "ICOHP_eV": [-2.79, -3.34], "ICOBI": [0.441, 0.566]}}, {"atoms": "7 Mo, bonded to 2 F of the added atoms", "rise_Å": 0.1, "Bader_charge_e": [0.75, 1.68], "change_of_Löwdin_charge_e": 0.59, "back_bonds_an_atom": {"before": 3.6, "kept": 3.6, "new": {"N": 0.9}}, "kept_back_bonds": {"to": "Mo, N", "length_Å": [2.307, 2.314], "ICOHP_eV": [-3.29, -3.39], "ICOBI": [0.594, 0.582]}}, {"atoms": "2 lifted Mo, bonded to 3 F of the added atoms", "rise_Å": 2.16, "Bader_charge_e": [0.62, 1.58], "change_of_Löwdin_charge_e": 0.7, "back_bonds_an_atom": {"before": 4.0, "kept": 1.0, "broken": 3.0, "new": {"Mo": 1.0}}, "kept_back_bonds": {"to": "N", "length_Å": [2.16, 2.052], "ICOHP_eV": [-3.52, -4.59], "ICOBI": [0.512, 0.681]}}, {"atoms": "5 lifted Mo, bonded to 4 F of the added atoms", "rise_Å": 3.82, "Bader_charge_e": [0.81, 1.9], "change_of_Löwdin_charge_e": 0.91, "back_bonds_an_atom": {"before": 3.4, "kept": 0.0, "broken": 3.4, "new": {"Mo": 1.0}}}, {"atoms": "1 lifted Mo, bonded to 5 F of the added atoms", "rise_Å": 3.51, "Bader_charge_e": [0.94, 1.83], "change_of_Löwdin_charge_e": 0.82, "back_bonds_an_atom": {"before": 3.0, "kept": 0.0, "broken": 3.0, "new": {"Mo": 1.0}}}], "broken_back_bonds_in_the_cell": 30, "the_cell's_net_and_summed_absolute_moments_μB": {"before": [2.09, 7.2], "after": [5.95, 8.9], "note": "7.9 of that last sum lies on the held atoms at the slab's back, and not in the modified layer."}}, "levels_eV": {"work_function_before_and_after": {"r²SCAN+rVV10": [3.79, 6.34], "RPBE": [3.61, 6.04], "rev-vdW-DF2": [4.12, 6.39]}, "its_change": {"r²SCAN+rVV10": 2.55, "RPBE": 2.43, "rev-vdW-DF2": 2.27}}, "other_structures": {"others_that_r²SCAN+rVV10_relaxed_to_within_0.01_to_0.2_eV_a_cell": 4}, "structure": {"about": "Relaxed in r²SCAN+rVV10, in Cartesian Å, and without its 48 deepest atoms.", "cell": [[12.014, 0.0, 0.0], [0.0, 12.014, 0.0], [0.0, 0.0, 26.0]], "added": ["F 8.05 3.54 13.86", "F 1.65 6.34 13.68", "F 5.48 1.98 13.61", "F 11.73 9.43 13.11", "F 4.46 7.47 12.97", "F 9.76 11.34 12.96", "F 3.86 4.59 12.80", "F 7.83 0.80 12.51", "F 6.34 5.21 12.28", "F 1.92 8.58 11.94", "F 9.14 2.61 11.56", "F 11.68 11.76 11.54", "F 10.84 7.27 11.23", "F 1.21 4.91 11.08", "F 7.07 10.77 10.90", "F 4.92 2.31 10.77", "F 9.47 9.51 10.70", "F 4.47 7.45 10.26", "F 1.84 10.73 10.24", "F 4.43 4.85 10.22", "F 7.73 4.42 10.21", "F 10.82 1.58 10.20", "F 7.26 1.26 10.08", "F 1.13 7.36 10.02", "F 5.99 9.03 8.15", "F 9.04 5.98 8.14", "F 0.00 3.10 8.12", "F 3.12 0.01 8.11", "F 9.21 9.19 7.92", "F 6.13 0.13 7.91", "F 0.11 6.17 7.89", "F 3.09 3.12 7.86"], "others": ["Mo 7.53 3.75 12.09", "Mo 6.29 1.94 11.96", "Mo 1.81 6.48 11.85", "Mo 3.99 6.14 11.78", "Mo 9.72 0.55 11.58", "Mo 0.51 9.97 11.53", "Mo 11.32 8.76 10.16", "Mo 8.68 11.31 10.10", "N 9.15 0.15 8.31", "N 0.16 9.16 8.31", "N 6.09 6.08 8.29", "N 5.90 3.20 8.29", "N 3.09 5.94 8.27", "N 0.24 0.21 8.24", "N 3.01 9.07 8.23", "N 9.07 2.98 8.20", "Mo 4.63 4.74 8.16", "Mo 4.50 7.56 8.14", "Mo 7.58 4.48 8.12", "Mo 1.53 10.67 8.12", "Mo 10.69 1.50 8.11", "Mo 7.39 1.89 8.08", "Mo 10.77 10.76 8.06", "Mo 1.85 7.45 8.05", "Mo 6.01 6.02 6.26", "Mo 6.11 3.10 6.20", "Mo 3.01 9.08 6.20", "Mo 9.20 0.09 6.20", "Mo 0.09 9.21 6.19", "Mo 3.10 6.14 6.18", "Mo 9.09 3.00 6.18", "Mo 0.10 0.09 6.16", "N 7.52 7.52 6.14", "Mo 5.90 8.88 6.12", "Mo 8.88 5.90 6.12", "N 4.55 10.53 6.11", "N 10.53 4.54 6.11", "Mo 2.95 11.90 6.11", "Mo 11.91 2.95 6.11", "N 7.53 1.42 6.10", "N 1.55 1.54 6.10", "N 4.45 4.46 6.08", "N 1.41 7.53 6.08", "N 10.41 10.41 6.07", "Mo 6.00 11.98 5.86", "Mo 2.98 2.98 5.86", "Mo 8.97 8.96 5.86", "Mo 11.97 6.00 5.85"]}, "notes_on_the_results": {"doubts": ["It's magnetic in r²SCAN+rVV10 (8.9 μB over all atoms) but hardly or not at all in RPBE, so that may be r²SCAN's known excess of magnetism.", "In r²SCAN+rVV10 the program warned of: unconfirmed state.", "In RPBE the program warned of: unconfirmed state.", "In rev-vdW-DF2 the program warned of: unconfirmed state.", "Of the starting surface: It's magnetic in r²SCAN+rVV10 (7.2 μB over all atoms) but hardly or not at all in RPBE, so that may be r²SCAN's known excess of magnetism."]}, "run_times": ["r²SCAN+rVV10 relaxation of the starting surface in our DFT code, with other functionals' single points (96 atoms): 3,302 s on 32 vCPUs (AMD EPYC).", "r²SCAN+rVV10 relaxations of a gas in our DFT code, with other functionals' single points, 8 runs (1 to 7 atoms): 29 to 6,046 s each on 8 vCPUs (AMD EPYC, Intel Xeon).", "relaxations with the treatment undone, on the learned potential PET-MAD-S (1.6): 33 s on 32 vCPUs (Intel Xeon 6975P-C).", "r²SCAN+rVV10 relaxations of the surfaces that products leave behind, in our DFT code, with other functionals' single points (95 atoms): 12,346 s on 32 vCPUs (AMD EPYC).", "basin hopping on the learned potentials PET-MAD-XS and PET-MAD-S (1.6), 2 runs (128 atoms): 3,498 to 3,815 s each on 16 vCPUs (AMD EPYC).", "random changes to structures, with no calculation, 2 runs: 8 to 9 s each on 4 vCPUs (Intel Xeon).", "relaxations with a learned potential, and not DFT, 2 runs (128 atoms): 24 to 82 s each on one shared H100.", "r²SCAN+rVV10 relaxations of a coverage's candidates in our DFT code, with other functionals' single points (128 atoms): 17,664 s on 60 vCPUs (AMD EPYC).", "r²SCAN+rVV10 relaxations of the surfaces that products leave behind, in our DFT code, with other functionals' single points, 2 runs (124 to 125 atoms): 8,487 to 21,016 s each on 60 vCPUs (AMD EPYC)."]}